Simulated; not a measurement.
{"formula": "Rb2SnBr6", "space_group": "Fm-3m", "property": "relaxed structure and formation energy", "method": {"name": "r²SCAN+rVV10", "program": "dft", "known_error": "On compounds with a large volume per atom in our tests, it missed measured formation enthalpies by 0.06 eV per atom and volumes by 1.7% on average. Its competing phases and elements may have used one too. Put on one zero, their energies agreed within 0.13 meV per atom in nine of ten, but about one magnetic run in fifty ended in another state."}, "notes": ["A learned potential took the relaxation's first steps, and DFT finished it. No distortion of lower symmetry was looked for, except any that an order of spins or orbitals brings, so the crystal may be unstable against one.", "The values with spin–orbit coupling rest on a further run, with no atom moved. All the others leave it out.", "The hull is built from a list of measured and predicted phases of these elements, in the same method. Most of those were relaxed by a learned potential and then loosely by DFT, which in a few left the potential's cell as it was.", "The formation energy is relative to bcc Rb, grey Sn and solid Br₂.", "The gap of a halide in r²SCAN+rVV10 is typically 25 to 35% too narrow, by our tests."], "caution": "Some of these results are doubtful; see the notes after them.", "values": {"formation_energy_eV_per_atom": -1.399, "energy_above_hull_meV_per_atom": 0, "cohesive_energy_eV_per_atom": 2.96, "band_gap_eV": 1.55, "gap_is_direct": true, "least_direct_gap_eV": 1.55, "density_g_per_cm3": 4.3, "volume_Å3_per_atom": 32.97, "magnetic_order": "none", "formation_energy_with_spin_orbit_eV_per_atom": -1.395, "band_gap_with_spin_orbit_eV": 1.46, "least_direct_gap_with_spin_orbit_eV": 1.46, "dimensions_of_bonding": 3, "is_polar": false, "nearest_neighbours_Å": {"Sn–Br": 2.61, "Rb–Br": 3.74}, "neighbours": {"Rb": "12 Br at 3.74 Å [RbBr₁₂ cuboctahedron]", "Sn": "6 Br at 2.61 Å [SnBr₆ octahedron]", "Br": "1 Sn at 2.61 Å and 4 Rb at 3.74 Å"}, "lowest_mixture_of_other_formulas": [{"formula": "SnBr4", "space_group": "P2_1/c", "share_of_atoms": 0.556, "formation_energy_eV_per_atom": -0.744, "structure_is_from": "the Materials Project"}, {"formula": "RbBr", "space_group": "Pm-3m", "share_of_atoms": 0.444, "formation_energy_eV_per_atom": -1.985, "structure_is_from": "the Materials Project"}], "energy_above_that_mixture_meV_per_atom": -103}, "structure": {"cell": {"a": 10.588}, "sites": [["Rb", "8c", 0.25, 0.25, 0.25], ["Sn", "4a", 0, 0, 0], ["Br", "24e", 0.2468, 0, 0]], "relaxed_in": "r²SCAN+rVV10", "before_relaxation": {"source": "a calculated one from the Materials Project", "space_group": "Fm-3m", "cell": {"a": 10.782}, "sites": [["Rb", "8c", 0.25, 0.25, 0.25], ["Sn", "4a", 0, 0, 0], ["Br", "24e", 0.2432, 0, 0]]}}, "measured": ["The measured bulk modulus is 13.3 GPa, at room temperature, from the elastic constants (quoted by Krache et al., Acta Physica Polonica A, 2023).", "The measured standard entropy is 49.47 J/(K·mol of atoms), at 298.15 K (assessed by Parker et al., Journal of Physical and Chemical Reference Data, 1987).", "The measured elastic constants are C₁₁ = 19 GPa, C₁₂ = 10.4 GPa and C₄₄ = 8.4 GPa, at room temperature, by ultrasound and Brillouin scattering (quoted by Krache et al., Acta Physica Polonica A, 2023)."], "notes_on_the_results": {"notes": ["The RbBr in the mixture lies 3 meV per atom below its usual form, which is in space group Fm-3m (COD 9009737).", "Another structure of this formula, one built by analogy with a form of K₂SnBr₆, in space group P2_1/c, is level with the crystal, and has nearly the same volume.", "The relaxed crystal is itself among the listed phases, one from the Materials Project, and the Materials Project or the COD lists a sample in its space group.", "No moments survive from a start with parallel spins.", "The band gap is direct, at Γ."]}, "run_times": {"relaxation_and_ground_state": ["r²SCAN+rVV10 single point, 3 runs (9 atoms): from 3 s (3×3×3 k-mesh) to 5 s (5×5×5 k-mesh) on 4 vCPUs (AMD EPYC 9R45), summing to 12 s.", "r²SCAN+rVV10 relaxation (9 atoms, 3×3×3 k-mesh, 5 steps): 8 s on 4 vCPUs (Intel Xeon Platinum 8488C).", "r²SCAN+rVV10 single point with band energies, 2 runs (9 atoms, 3×3×3 k-mesh): 9 s (bands at 20 k-points) and 14 s (bands at 2 k-points) on 4 vCPUs.", "r²SCAN+rVV10+SOC single point with band energies (9 atoms, 3×3×3 k-mesh, bands at 6 k-points): 8 s on 4 vCPUs (Intel Xeon 6975P-C).", "Together these used 3.4 vCPU-minutes."]}}